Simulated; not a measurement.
{"formula": "Y2VCoSi2C", "space_group": "Cm", "property": "Bader charges", "method": {"name": "r²SCAN, with Bader's analysis of the density", "program": "our DFT code", "known_error": "In our tests on over 100 crystals, our DFT code's and VASP's mean charges of an element differed by 0.01 e in the median, and by about 0.3 e at most, in perchlorates, where our DFT code's match a calculation with all the electrons."}, "notes": ["Sites are numbered by element in the order of the structure's list, and are given only where an element's atoms differ by 0.05 e or more.", "A Bader charge is not an oxidation state: in a salt it's usually smaller, and in an alloy it also counts how the atoms share the space.", "Our own script averages the atoms' charges, and gives any maximum of the density on a bond between two like atoms of a non-metal or metalloid to those atoms.", "Electrons between the atoms, as in an electride, count as an atom's unless the density has a maximum there.", "The remaining notes are on the crystal's structure and ground state.", "r²SCAN puts the magnetic metals Cr, Fe and Co too low in energy beside many of their compounds, so one that has been made can seem unstable, most of all where that element is among its competing phases."], "structure": {"cell": {"a": 10.771, "b": 3.852, "c": 6.916, "beta": 128.36}, "sites": [["Y", "2a", 0, 0, 0], ["Y", "2a", 0.1321, 0, 0.5858], ["V", "2a", 0.3673, 0, 0.2057], ["Co", "2a", 0.7699, 0, 0.3796], ["Si", "2a", 0.4069, 0, 0.5895], ["Si", "2a", 0.7018, 0, 0.9798], ["C", "2a", 0.5695, 0, 0.2963]], "relaxed_in": "r²SCAN", "starting_structure": "a calculated one from the Open Quantum Materials Database"}, "values": {"mean_charges_e": {"Y": 1.71, "V": 0.92, "Co": -0.43, "Si": -1.11, "C": -1.7}, "charges_of_unlike_sites_e": {"Si1": -0.88, "Si2": -1.34}, "mean_basin_volumes_Å3": {"Y": 14.8, "V": 11.3, "Co": 14.4, "Si": 21.4, "C": 14.3}}, "ground_state": {"method": "r²SCAN", "program": "our DFT code", "energy_above_hull_meV_per_atom": 63, "magnetic_order": "none"}, "run_times": {"this_property": ["Our DFT code, r²SCAN single point with Bader charges (7 atoms, 882 k-points): 17 s on 16 vCPUs (AMD EPYC)."]}}